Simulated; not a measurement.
{"formula": "Sr2Sc2O5", "space_group": "C2/m", "property": "infrared spectrum", "method": {"name": "r²SCAN, from the harmonic vibrations at Γ and the Born charges", "program": "dft", "known_error": "In our tests of r²SCAN on 200 measured infrared and Raman lines of 41 crystals, half of the frequencies were within 1.6% and nine in ten within 7%, soft ones worst, but no intensity was compared with a measurement."}, "notes": ["By symmetry, the optical modes are 8Ag + 4Bg, seen in Raman spectra alone; and 4Au + 8Bu, seen in infrared spectra alone.", "Only a few kinds of bond are examined in naming a mode's motion, so it may also stretch others.", "The lines are at their harmonic, transverse frequencies. Stability away from Γ wasn't calculated. Intensities are areas, averaged over directions and for a mole of the formula as it's written. A relative one has the largest as 100, and is null where symmetry forbids the line. Brackets give the direction of the field that is absorbed. Only the main shares of the kinetic energy are given.", "The remaining notes are on the crystal's structure and ground state.", "The gap in r²SCAN is typically 20 to 30% too narrow, by our tests."], "caution": "Some of these results are doubtful; see the notes after them.", "structure": {"cell": {"a": 11.486, "b": 4.15, "c": 6.101, "beta": 114.1}, "sites": [["Sr", "4i", 0.3861, 0, 0.6888], ["Sc", "4i", 0.1429, 0, 0.8654], ["O", "2a", 0, 0, 0], ["O", "4i", 0.1483, 0, 0.5502], ["O", "4i", 0.3387, 0, 0.0712]], "relaxed_in": "r²SCAN", "starting_structure": "a calculated one from the Alexandria database"}, "values": {"infrared_active_lines": 12, "strongest_line_cm-1": 498, "its_intensity_km_per_mol": 1522, "total_intensity_km_per_mol": 7540, "highest_polar_longitudinal_frequency_cm-1": 719, "lines": [{"frequency_cm-1": 103, "symmetry": "Bu (⊥ b)", "relative_intensity": 0, "raman_active": false, "kinetic_energy": "O 42%, Sc 33%, Sr 25%"}, {"frequency_cm-1": 123, "symmetry": "Bg", "relative_intensity": null, "raman_active": true, "kinetic_energy": "Sr 94%"}, {"frequency_cm-1": 125, "symmetry": "Ag", "relative_intensity": null, "raman_active": true, "kinetic_energy": "Sr 86%"}, {"frequency_cm-1": 157, "symmetry": "Au (∥ b)", "relative_intensity": 9, "raman_active": false, "kinetic_energy": "Sr 43%, Sc 32%, O 25%"}, {"frequency_cm-1": 159, "symmetry": "Ag", "relative_intensity": null, "raman_active": true, "kinetic_energy": "Sr 93%"}, {"frequency_cm-1": 170, "symmetry": "Bu (⊥ b)", "relative_intensity": 37, "raman_active": false, "kinetic_energy": "O 74%, Sr 24%"}, {"frequency_cm-1": 201, "symmetry": "Bu (⊥ b)", "relative_intensity": 26, "raman_active": false, "kinetic_energy": "Sr 46%, O 36%, Sc 17%"}, {"frequency_cm-1": 242, "symmetry": "Ag", "relative_intensity": null, "raman_active": true, "kinetic_energy": "O 63%, Sc 30%"}, {"frequency_cm-1": 258, "symmetry": "Ag", "relative_intensity": null, "raman_active": true, "kinetic_energy": "O 64%, Sc 29%"}, {"frequency_cm-1": 264, "symmetry": "Bg", "relative_intensity": null, "raman_active": true, "kinetic_energy": "Sc 81%, O 17%"}, {"frequency_cm-1": 279, "symmetry": "Bu (⊥ b)", "relative_intensity": 5, "raman_active": false, "kinetic_energy": "O 97%"}, {"frequency_cm-1": 295, "symmetry": "Au (∥ b)", "relative_intensity": 57, "raman_active": false, "kinetic_energy": "O 73%, Sc 27%"}, {"frequency_cm-1": 325, "symmetry": "Bg", "relative_intensity": null, "raman_active": true, "kinetic_energy": "O 81%, Sc 15%"}, {"frequency_cm-1": 328, "symmetry": "Au (∥ b)", "relative_intensity": 31, "raman_active": false, "kinetic_energy": "O 92%"}, {"frequency_cm-1": 338, "symmetry": "Ag", "relative_intensity": null, "raman_active": true, "kinetic_energy": "O 60%, Sc 35%"}, {"frequency_cm-1": 383, "symmetry": "Ag", "relative_intensity": null, "raman_active": true, "kinetic_energy": "Sc 65%, O 33%"}, {"frequency_cm-1": 387, "symmetry": "Bu (⊥ b)", "relative_intensity": 100, "raman_active": false, "kinetic_energy": "O 54%, Sc 45%", "motion": "stretches Sc–O"}, {"frequency_cm-1": 423, "symmetry": "Bu (⊥ b)", "relative_intensity": 28, "raman_active": false, "kinetic_energy": "O 77%, Sc 22%"}, {"frequency_cm-1": 452, "symmetry": "Ag", "relative_intensity": null, "raman_active": true, "kinetic_energy": "O 96%", "motion": "stretches Sc–O"}, {"frequency_cm-1": 459, "symmetry": "Au (∥ b)", "relative_intensity": 80, "raman_active": false, "kinetic_energy": "O 87%", "motion": "stretches Sc–O"}, {"frequency_cm-1": 498, "symmetry": "Bu (⊥ b)", "relative_intensity": 100, "raman_active": false, "kinetic_energy": "O 79%, Sc 21%", "motion": "stretches Sc–O"}, {"frequency_cm-1": 522, "symmetry": "Bg", "relative_intensity": null, "raman_active": true, "kinetic_energy": "O 97%", "motion": "stretches Sc–O"}, {"frequency_cm-1": 605, "symmetry": "Ag", "relative_intensity": null, "raman_active": true, "kinetic_energy": "O 79%, Sc 21%", "motion": "stretches Sc–O"}, {"frequency_cm-1": 609, "symmetry": "Bu (⊥ b)", "relative_intensity": 22, "raman_active": false, "kinetic_energy": "O 95%", "motion": "stretches Sc–O"}]}, "ground_state": {"method": "r²SCAN", "program": "dft", "energy_above_hull_meV_per_atom": 92, "magnetic_order": "none"}, "notes_on_the_results": {"notes": ["The second strongest line, at 387 cm⁻¹, is 100% as strong as the strongest, so a small error could make them change places.", "The Born charges, as means over directions and each element's atoms, are 2.46 for Sr, 3.47 for Sc and −2.37 for O. A line's dipole needn't follow from the mean Born charges, since their principal values run from −3.67 to −1.48 for O."]}, "run_times": {"this_property": ["r²SCAN DFPT Γ-point phonons, permittivity and Born charges with their ground state (9 atoms, 72 k-points, further k-points of its own for the field's response): 18 s on 16 vCPUs (AMD EPYC)."]}}